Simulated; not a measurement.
{"formula": "Ca2ScPaS6", "space_group": "P2_1/c", "property": "Bader charges", "method": {"name": "r²SCAN, with Bader's analysis of the density", "program": "our DFT code", "known_error": "In our tests on over 100 crystals, our DFT code's and VASP's mean charges of an element differed by 0.01 e in the median, and by about 0.3 e at most, in perchlorates, where our DFT code's match a calculation with all the electrons."}, "notes": ["A Bader charge is not an oxidation state: in a salt it's usually smaller, and in an alloy it also counts how the atoms share the space.", "Our own script averages the atoms' charges, and gives any maximum of the density on a bond between two like atoms of a non-metal or metalloid to those atoms.", "The values leave out spin–orbit coupling.", "The remaining notes are on the crystal's structure and ground state.", "Few compounds of Pa have been made, so a missing competing phase is likelier than usual.", "The gap in r²SCAN is typically 20 to 30% too narrow, by our tests.", "With spin–orbit coupling a gap in r²SCAN is usually too narrow, so it needn't be nearer the real one than the gap without."], "structure": {"cell": {"a": 6.643, "b": 7.172, "c": 11.729, "beta": 123.44}, "sites": [["Ca", "4e", 0.2135, 0.0886, 0.7457], ["Sc", "2a", 0, 0, 0], ["Pa", "2d", 0.5, 0, 0.5], ["S", "4e", 0.1159, 0.193, 0.4344], ["S", "4e", 0.2452, 0.6889, 0.432], ["S", "4e", 0.3754, 0.0434, 0.246]], "relaxed_in": "r²SCAN", "starting_structure": "a calculated one from the Alexandria database"}, "values": {"mean_charges_e": {"Ca": 1.56, "Sc": 1.89, "Pa": 2.35, "S": -1.23}, "mean_basin_volumes_Å3": {"Ca": 13.9, "Sc": 10.1, "Pa": 18.4, "S": 29.5}}, "ground_state": {"method": "r²SCAN", "program": "our DFT code", "energy_above_hull_meV_per_atom": 11, "magnetic_order": "none"}, "run_times": {"this_property": ["Our DFT code, r²SCAN single point with Bader charges (20 atoms, 90 k-points): 23 s on 16 vCPUs (Intel Xeon)."]}}